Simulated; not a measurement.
{"formula": "LuTiO3", "space_group": "Pnma", "property": "relaxed structure and formation energy", "method": {"name": "r²SCAN+U (U = 1.4 eV on Ti)", "program": "dft", "known_error": "On oxides and halides with a U in our tests, it missed measured formation enthalpies by 0.03 eV per atom and volumes by 1% on average. Its competing phases and elements may have used any of our builds. Put on one zero, their energies agreed within 0.13 meV per atom in nine of ten, but about one magnetic run in fifty ended in another state."}, "notes": ["A learned potential took the relaxation's first steps, and DFT finished it. No distortion of lower symmetry was looked for, except any that an order of spins or orbitals brings, so the crystal may be unstable against one.", "The hull is built from a list of measured and predicted phases of these elements, in the same method. Most of those were relaxed by a learned potential and then loosely by DFT, which in a few left the potential's cell as it was.", "The energies of the metals with a U, and of O₂, F₂ and Cl₂, each have a shift that is fitted to measured formation enthalpies.", "A label such as O1 counts that element's sites, in the structure's order.", "The formation energy is relative to hcp Lu (ferromagnetic in r²SCAN, unlike the real metal; the moments lower that metal by about 25 meV per Lu atom), Ti's fitted energy and O₂'s fitted energy.", "The relaxed crystal is itself among the listed phases, one from the Materials Project.", "In our tests on six oxides and oxyhalides of Ti or V with one d electron, the gap in r²SCAN with a U was 0.1 to 0.7 eV too narrow in three, but about 0.8 too wide in the three whose measured gaps are only 0.1 to 0.2 eV.", "r²SCAN+U can choose the wrong magnetic order, or give one to a crystal that really has none.", "A U can give moments to a compound with one d electron that really has none, as it does the metal SrVO₃, and VO₂, whose ions really pair."], "caution": "Some of these results are doubtful; see the notes after them.", "values": {"formation_energy_eV_per_atom": -3.557, "energy_above_hull_meV_per_atom": 0, "band_gap_eV": 1.27, "gap_is_direct": false, "least_direct_gap_eV": 1.36, "density_g_per_cm3": 7.97, "volume_Å3_per_atom": 11.28, "magnetic_order": "ferromagnetic", "kind_of_order_is_decided_in_this_method": true, "net_moment_μB_per_formula_unit": 1.0, "dimensions_of_bonding": 3, "is_polar": false, "nearest_neighbours_Å": {"Ti–O": 2.01, "Lu–O": 2.17}, "neighbours": {"Lu": "8 O at 2.17 to 2.70 Å [1 more O at 3.30 Å]", "Ti": "6 O (2 at 2.01, 2 at 2.05 and 2 at 2.09 Å) [TiO₆ octahedron, angles 86 to 94°]", "O1": "2 Ti at 2.05 Å and 2 Lu at 2.17 and 2.27 Å", "O2": "2 Ti at 2.01 and 2.09 Å and 3 Lu (1 at 2.22, 1 at 2.47 and 1 at 2.70 Å)"}, "shortest_distances_of_other_pairs_Å": {"Lu–Ti": 3.06, "Lu–Lu": 3.69, "Ti–Ti": 3.79}, "lowest_mixture_of_other_formulas": [{"formula": "Lu2O3", "space_group": "Ia-3", "share_of_atoms": 0.5, "formation_energy_eV_per_atom": -3.949, "structure_is_from": "the Materials Project"}, {"formula": "Ti2O3", "space_group": "Immm", "share_of_atoms": 0.5, "formation_energy_eV_per_atom": -3.146, "structure_is_from": "OQMD"}], "energy_above_that_mixture_meV_per_atom": -10}, "structure": {"cell": {"a": 5.66, "b": 7.578, "c": 5.261}, "sites": [["Lu", "4c", 0.0759, 0.25, 0.4753], ["Ti", "4a", 0, 0, 0], ["O", "4c", 0.4475, 0.25, 0.6358], ["O", "8d", 0.1865, 0.5633, 0.6878]], "relaxed_in": "r²SCAN+U (U = 1.4 eV on Ti)", "before_relaxation": {"source": "a calculated one from the Open Quantum Materials Database", "space_group": "Pnma", "cell": {"a": 5.601, "b": 7.553, "c": 5.222}, "sites": [["Lu", "4c", 0.0749, 0.25, 0.4765], ["Ti", "4a", 0, 0, 0], ["O", "4c", 0.4448, 0.25, 0.6353], ["O", "8d", 0.1924, 0.5637, 0.6838]]}}, "notes_on_the_results": {"notes": ["Through its 8 O, Lu shares faces with 2 Ti, edges with 4 Lu and 4 Ti, and corners with 6 Lu and 2 Ti. Through its 6 O, Ti shares faces with 2 Lu, edges with 4 Lu, and corners with 2 Lu and 6 Ti (Ti–O–Ti 136 to 141°).", "Another structure of this formula, one built by analogy with a form of LuMnO₃, in space group Cc, lies 21 meV per atom above the crystal.", "Occupations of the d shells' natural orbitals, out of 1 for each spin, with U = 1.4 eV on Ti: Ti, majority 0.93, 0.24, 0.22, 0.14, 0.11 and minority 0.22, 0.20, 0.11, 0.09, 0.08.", "The electrons with a U may settle in several states, and this is the lowest that a search found in this cell.", "The band gap is indirect, from a point near k = (0.41, 0.34, 0) to Γ. Both edges of the gap belong to the majority spin. The least direct gap within one spin lies at a point near k = (0, 0.25, 0). Here k is in the reciprocal axes of the conventional cell."]}, "run_times": {"relaxation_and_ground_state": ["The learned potential PET-MAD, first guess at the structure, which DFT may not use (20 atoms): 16 s on 4 vCPUs (AMD EPYC).", "r²SCAN+U single point, 15 runs (20 atoms): from 9 s (24 k-points, spin-polarised, light settings) to 66 s (200 k-points, spin-polarised) on 4 vCPUs, summing to 6.0 min.", "r²SCAN+U single point, 14 runs (spin-polarised): from 8 s (20 atoms, 54 k-points, light settings) to 29 s (40 atoms, 24 k-points, light settings) on 16 vCPUs (AMD EPYC), summing to 4.1 min.", "r²SCAN+U single point (40 atoms, 100 k-points, spin-polarised): 5 s on one H100 GPU.", "r²SCAN+U search for the lowest filling of the orbitals, 2 runs (20 atoms, 18 k-points, spin-polarised, light settings): 27 to 42 s each on 4 vCPUs.", "r²SCAN+U relaxation (20 atoms, 54 k-points, spin-polarised, 8 steps): 2.9 min on 4 vCPUs (AMD EPYC 7R43).", "r²SCAN+U relaxation (20 atoms, 200 k-points, spin-polarised, 8 steps): 61 s on 16 vCPUs (AMD EPYC).", "r²SCAN+U single point with band energies (20 atoms, 200 k-points, bands at 72 k-points, spin-polarised): 4 s on one H100 GPU.", "r²SCAN+U single point with band energies (20 atoms, 200 k-points, bands at 21 k-points, spin-polarised): 31 s on 16 vCPUs (AMD EPYC).", "r²SCAN+U single point with band energies (20 atoms, 200 k-points, bands at 10 k-points, spin-polarised): 28 s on 4 vCPUs (AMD EPYC 9R45).", "Together these used 2.2 vCPU-hours and 8 s of an H100."]}}